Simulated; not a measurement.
{"material": "amorphous Nb₀.₉Mg₀.₁O₁.₄₃N₀.₆₁ on GaN", "family": "amorphous insulators on GaN and silicon carbide", "design": {"channel": "GaN", "host": "Nb", "guest": "Mg", "share": 0.1, "nitrogen": 0.3}, "what": "one periodic stack of amorphous Nb₀.₉Mg₀.₁O₁.₄₃N₀.₆₁ and GaN(0001), with two interfaces", "formula": "Ga120Mg4Nb33H18N145O58", "method": "Quenched from the melt with the learned potential PET-MAD, and partly relaxed in r²SCAN with the channel's inner planes held. The barriers use this stack's line-up, HSE06 edges for the channel, and dielectric-dependent PBE0 edges for the vibrating glass. The channel is two mirrored halves, whose backs are capped with hydrogen and face each other across a gap.", "check_against_measurements": {"summary": "Barriers for holes were compared with 18 photoemission values from three groups, mostly of simple oxides on GaN. A change of insulator within one group's values was 0.63 eV off, against 1.03 eV for predicting no change, but among the metal oxides alone it was hardly better than predicting no change. Barriers for electrons failed the same check (1.6 eV off, no better than no change), and oxynitrides, the interface's own dipole and the other properties are unchecked.", "properties": {"barrier for holes": {"bar": "missed, with an error in a change of 0.63 eV, where 0.5 was allowed and predicting no change gives 1.03", "least_change_taken_as_resolved": "0.65 eV"}}, "failed": {"barrier for electrons": "an error in a change of 1.63 eV, against a bar of 0.50 and 1.60 for predicting no change"}}, "known_limit": "Against 12 measured cases on GaN and SiC, ten of this method's conduction edges were within about 0.8 eV, as often high as low. MgO's was about 3 eV too low, and that of an oxide of Al and Ti 1.5 eV too high. So a change in the barrier for electrons between insulators was no better than predicting none.", "caveats": ["By our own rule, a cell is partly crystallised if its cations' strongest Bragg peak is over half a perfect crystal's. Glassy ones have 0.15 to 0.4 of it, and some lie between.", "The hybrid's gaps of these glasses can miss those of real films by about 2 eV either way. Silica's is 9.9 eV against a measured 8.9 (Afanas'ev and Stesmans, 2000), and MgO's barriers on GaN are 2.3 eV for holes and 0.1 for electrons, against a measured 1.2 and 2.8 (Supardan and colleagues, 2019)."], "quench_ps": 13.8, "partly_crystallised": false, "strongest_bragg_peak_of_the_cations": 0.279, "barriers_ev": {"electrons": -0.14, "holes": 0.267}, "r2scan_gap_at_one_k_point_ev": 2.273, "largest_force_left_ev_angstrom": 0.109, "structure_from_learned_potential": {"lattice_angstrom": [[9.567, 5.524, 0.0], [-9.567, 5.524, 0.0], [0.0, 0.0, 49.597]], "sites_fractional": [["Ga", 0.9991, 0.5008, 0.5653], ["Ga", 0.1656, 0.8353, 0.5662], ["Ga", 0.9995, 0.0013, 0.5671], ["Ga", 0.1643, 0.3357, 0.5649], ["Ga", 0.3311, 0.6678, 0.5654], ["Ga", 0.3352, 0.1659, 0.5653], ["Ga", 0.4955, 0.4968, 0.5649], ["Ga", 0.6627, 0.8296, 0.5657], ["Ga", 0.5004, 0.9983, 0.5659], ["Ga", 0.6664, 0.3317, 0.5637], ["Ga", 0.8308, 0.6685, 0.5651], ["Ga", 0.8306, 0.1617, 0.5676], ["N", 0.1637, 0.6687, 0.5524], ["N", 0.3335, 0.9987, 0.5525], ["N", 0.1684, 0.169, 0.5533], ["N", 0.3307, 0.5011, 0.5525], ["N", 0.4975, 0.8318, 0.5522], ["N", 0.4991, 0.3324, 0.5522], ["N", 0.6623, 0.6631, 0.5528], ["N", 0.8327, 0.9973, 0.5531], ["N", 0.6674, 0.1639, 0.5528], ["N", 0.8324, 0.5016, 0.5522], ["N", 0.9992, 0.8353, 0.5535], ["N", 0.9945, 0.3306, 0.5529], ["Ga", 0.1663, 0.6672, 0.5133], ["Ga", 0.3335, 0.9996, 0.5134], ["Ga", 0.1669, 0.1668, 0.5137], ["Ga", 0.3328, 0.5004, 0.5132], ["Ga", 0.4997, 0.8332, 0.5133], ["Ga", 0.4996, 0.333, 0.513], ["Ga", 0.6661, 0.6664, 0.5133], ["Ga", 0.8336, 1.0, 0.5138], ["Ga", 0.6672, 0.1657, 0.5134], ["Ga", 0.8337, 0.5005, 0.5131], ["Ga", 0.0003, 0.834, 0.5137], ["Ga", 0.9985, 0.3325, 0.5135], ["N", 0.0, 0.5, 0.5004], ["N", 0.1667, 0.8333, 0.5004], ["N", 0.0, 0.0, 0.5004], ["N", 0.1667, 0.3333, 0.5004], ["N", 0.3333, 0.6667, 0.5004], ["N", 0.3333, 0.1667, 0.5004], ["N", 0.5, 0.5, 0.5004], ["N", 0.6667, 0.8333, 0.5004], ["N", 0.5, 0.0, 0.5004], ["N", 0.6667, 0.3333, 0.5004], ["N", 0.8333, 0.6667, 0.5004], ["N", 0.8333, 0.1667, 0.5004], ["Ga", 0.0, 0.5, 0.461], ["Ga", 0.1667, 0.8333, 0.461], ["Ga", 0.0, 0.0, 0.461], ["Ga", 0.1667, 0.3333, 0.461], ["Ga", 0.3333, 0.6667, 0.461], ["Ga", 0.3333, 0.1667, 0.461], ["Ga", 0.5, 0.5, 0.461], ["Ga", 0.6667, 0.8333, 0.461], ["Ga", 0.5, 0.0, 0.461], ["Ga", 0.6667, 0.3333, 0.461], ["Ga", 0.8333, 0.6667, 0.461], ["Ga", 0.8333, 0.1667, 0.461], ["N", 0.1667, 0.6667, 0.4481], ["N", 0.3333, 1.0, 0.4481], ["N", 0.1667, 0.1667, 0.4481], ["N", 0.3333, 0.5, 0.4481], ["N", 0.5, 0.8333, 0.4481], ["N", 0.5, 0.3333, 0.4481], ["N", 0.6667, 0.6667, 0.4481], ["N", 0.8333, 1.0, 0.4481], ["N", 0.6667, 0.1667, 0.4481], ["N", 0.8333, 0.5, 0.4481], ["N", 0.0, 0.8333, 0.4481], ["N", 1.0, 0.3333, 0.4481], ["Ga", 0.1667, 0.6667, 0.4086], ["Ga", 0.3333, 1.0, 0.4086], ["Ga", 0.1667, 0.1667, 0.4086], ["Ga", 0.3333, 0.5, 0.4086], ["Ga", 0.5, 0.8333, 0.4086], ["Ga", 0.5, 0.3333, 0.4086], ["Ga", 0.6667, 0.6667, 0.4086], ["Ga", 0.8333, 1.0, 0.4086], ["Ga", 0.6667, 0.1667, 0.4086], ["Ga", 0.8333, 0.5, 0.4086], ["Ga", 0.0, 0.8333, 0.4086], ["Ga", 1.0, 0.3333, 0.4086], ["N", 0.0, 0.5, 0.3957], ["N", 0.1667, 0.8333, 0.3957], ["N", 0.0, 0.0, 0.3957], ["N", 0.1667, 0.3333, 0.3957], ["N", 0.3333, 0.6667, 0.3957], ["N", 0.3333, 0.1667, 0.3957], ["N", 0.5, 0.5, 0.3957], ["N", 0.6667, 0.8333, 0.3957], ["N", 0.5, 0.0, 0.3957], ["N", 0.6667, 0.3333, 0.3957], ["N", 0.8333, 0.6667, 0.3957], ["N", 0.8333, 0.1667, 0.3957], ["Ga", 0.0, 0.5, 0.3562], ["Ga", 0.1667, 0.8333, 0.3562], ["Ga", 0.0, 0.0, 0.3562], ["Ga", 0.1667, 0.3333, 0.3562], ["Ga", 0.3333, 0.6667, 0.3562], ["Ga", 0.3333, 0.1667, 0.3562], ["Ga", 0.5, 0.5, 0.3562], ["Ga", 0.6667, 0.8333, 0.3562], ["Ga", 0.5, 0.0, 0.3562], ["Ga", 0.6667, 0.3333, 0.3562], ["Ga", 0.8333, 0.6667, 0.3562], ["Ga", 0.8333, 0.1667, 0.3562], ["N", 0.1667, 0.6667, 0.3433], ["N", 0.3333, 1.0, 0.3433], ["N", 0.1667, 0.1667, 0.3433], ["N", 0.3333, 0.5, 0.3433], ["N", 0.5, 0.8333, 0.3433], ["N", 0.5, 0.3333, 0.3433], ["N", 0.6667, 0.6667, 0.3433], ["N", 0.8333, 1.0, 0.3433], ["N", 0.6667, 0.1667, 0.3433], ["N", 0.8333, 0.5, 0.3433], ["N", 0.0, 0.8333, 0.3433], ["N", 1.0, 0.3333, 0.3433], ["H", 0.3333, 1.0, 0.3228], ["H", 0.1667, 0.1667, 0.3228], ["H", 0.3333, 0.5, 0.3228], ["H", 0.5, 0.8333, 0.3228], ["H", 0.6667, 0.6667, 0.3228], ["H", 0.6667, 0.1667, 0.3228], ["H", 0.8333, 0.5, 0.3228], ["H", 0.0, 0.8333, 0.3228], ["H", 1.0, 0.3333, 0.3228], ["Ga", 0.999, 0.5005, 0.0014], ["Ga", 0.1696, 0.8348, 0.0004], ["Ga", 0.0029, 1.0, 0.9991], ["Ga", 0.166, 0.3316, 0.0015], ["Ga", 0.3347, 0.668, 0.9983], ["Ga", 0.3353, 0.167, 0.0002], ["Ga", 0.5002, 0.5018, 0.0008], ["Ga", 0.6698, 0.8338, 0.9984], ["Ga", 0.5032, 0.0018, 0.9993], ["Ga", 0.6651, 0.333, 0.0013], ["Ga", 0.8321, 0.6648, 0.0032], ["Ga", 0.8338, 0.1679, 0.9996], ["N", 0.1681, 0.6668, 0.0126], ["N", 0.3366, 0.0013, 0.013], ["N", 0.1662, 0.1649, 0.0133], ["N", 0.3304, 0.5004, 0.0128], ["N", 0.5034, 0.8338, 0.0123], ["N", 0.4985, 0.3344, 0.0138], ["N", 0.6674, 0.6697, 0.0137], ["N", 0.8356, 0.0007, 0.0118], ["N", 0.6682, 0.1672, 0.0131], ["N", 0.8334, 0.4996, 0.0145], ["N", 0.0027, 0.8344, 0.013], ["N", 0.9994, 0.3327, 0.0131], ["Ga", 0.1676, 0.6668, 0.0521], ["Ga", 0.3344, 0.0005, 0.0522], ["Ga", 0.1666, 0.1661, 0.0525], ["Ga", 0.333, 0.5006, 0.0522], ["Ga", 0.5007, 0.8333, 0.0517], ["Ga", 0.4997, 0.3335, 0.0526], ["Ga", 0.6663, 0.6676, 0.0527], ["Ga", 0.8334, 0.9997, 0.0517], ["Ga", 0.6668, 0.1664, 0.0523], ["Ga", 0.8333, 0.4995, 0.0532], ["Ga", 0.0012, 0.8343, 0.0525], ["Ga", 0.9995, 0.3328, 0.0525], ["N", 0.0, 0.5, 0.0653], ["N", 0.1667, 0.8333, 0.0653], ["N", 0.0, 0.0, 0.0653], ["N", 0.1667, 0.3333, 0.0653], ["N", 0.3333, 0.6667, 0.0653], ["N", 0.3333, 0.1667, 0.0653], ["N", 0.5, 0.5, 0.0653], ["N", 0.6667, 0.8333, 0.0653], ["N", 0.5, 0.0, 0.0653], ["N", 0.6667, 0.3333, 0.0653], ["N", 0.8333, 0.6667, 0.0653], ["N", 0.8333, 0.1667, 0.0653], ["Ga", 0.0, 0.5, 0.1047], ["Ga", 0.1667, 0.8333, 0.1047], ["Ga", 0.0, 0.0, 0.1047], ["Ga", 0.1667, 0.3333, 0.1047], ["Ga", 0.3333, 0.6667, 0.1047], ["Ga", 0.3333, 0.1667, 0.1047], ["Ga", 0.5, 0.5, 0.1047], ["Ga", 0.6667, 0.8333, 0.1047], ["Ga", 0.5, 0.0, 0.1047], ["Ga", 0.6667, 0.3333, 0.1047], ["Ga", 0.8333, 0.6667, 0.1047], ["Ga", 0.8333, 0.1667, 0.1047], ["N", 0.1667, 0.6667, 0.1176], ["N", 0.3333, 1.0, 0.1176], ["N", 0.1667, 0.1667, 0.1176], ["N", 0.3333, 0.5, 0.1176], ["N", 0.5, 0.8333, 0.1176], ["N", 0.5, 0.3333, 0.1176], ["N", 0.6667, 0.6667, 0.1176], ["N", 0.8333, 1.0, 0.1176], ["N", 0.6667, 0.1667, 0.1176], ["N", 0.8333, 0.5, 0.1176], ["N", 0.0, 0.8333, 0.1176], ["N", 1.0, 0.3333, 0.1176], ["Ga", 0.1667, 0.6667, 0.1571], ["Ga", 0.3333, 1.0, 0.1571], ["Ga", 0.1667, 0.1667, 0.1571], ["Ga", 0.3333, 0.5, 0.1571], ["Ga", 0.5, 0.8333, 0.1571], ["Ga", 0.5, 0.3333, 0.1571], ["Ga", 0.6667, 0.6667, 0.1571], ["Ga", 0.8333, 1.0, 0.1571], ["Ga", 0.6667, 0.1667, 0.1571], ["Ga", 0.8333, 0.5, 0.1571], ["Ga", 0.0, 0.8333, 0.1571], ["Ga", 1.0, 0.3333, 0.1571], ["N", 0.0, 0.5, 0.17], ["N", 0.1667, 0.8333, 0.17], ["N", 0.0, 0.0, 0.17], ["N", 0.1667, 0.3333, 0.17], ["N", 0.3333, 0.6667, 0.17], ["N", 0.3333, 0.1667, 0.17], ["N", 0.5, 0.5, 0.17], ["N", 0.6667, 0.8333, 0.17], ["N", 0.5, 0.0, 0.17], ["N", 0.6667, 0.3333, 0.17], ["N", 0.8333, 0.6667, 0.17], ["N", 0.8333, 0.1667, 0.17], ["Ga", 0.0, 0.5, 0.2095], ["Ga", 0.1667, 0.8333, 0.2095], ["Ga", 0.0, 0.0, 0.2095], ["Ga", 0.1667, 0.3333, 0.2095], ["Ga", 0.3333, 0.6667, 0.2095], ["Ga", 0.3333, 0.1667, 0.2095], ["Ga", 0.5, 0.5, 0.2095], ["Ga", 0.6667, 0.8333, 0.2095], ["Ga", 0.5, 0.0, 0.2095], ["Ga", 0.6667, 0.3333, 0.2095], ["Ga", 0.8333, 0.6667, 0.2095], ["Ga", 0.8333, 0.1667, 0.2095], ["N", 0.1667, 0.6667, 0.2224], ["N", 0.3333, 1.0, 0.2224], ["N", 0.1667, 0.1667, 0.2224], ["N", 0.3333, 0.5, 0.2224], ["N", 0.5, 0.8333, 0.2224], ["N", 0.5, 0.3333, 0.2224], ["N", 0.6667, 0.6667, 0.2224], ["N", 0.8333, 1.0, 0.2224], ["N", 0.6667, 0.1667, 0.2224], ["N", 0.8333, 0.5, 0.2224], ["N", 0.0, 0.8333, 0.2224], ["N", 1.0, 0.3333, 0.2224], ["H", 0.3333, 1.0, 0.2429], ["H", 0.1667, 0.1667, 0.2429], ["H", 0.3333, 0.5, 0.2429], ["H", 0.5, 0.8333, 0.2429], ["H", 0.6667, 0.6667, 0.2429], ["H", 0.6667, 0.1667, 0.2429], ["H", 0.8333, 0.5, 0.2429], ["H", 0.0, 0.8333, 0.2429], ["H", 1.0, 0.3333, 0.2429], ["Nb", 0.8021, 0.2127, 0.7382], ["Nb", 0.2077, 0.5481, 0.8841], ["O", 0.2478, 0.0712, 0.8056], ["N", 0.9527, 0.0122, 0.7139], ["O", 0.8877, 0.1967, 0.8517], ["N", 0.0098, 0.9917, 0.9593], ["O", 0.2973, 0.1555, 0.8579], ["N", 0.8184, 0.4656, 0.6554], ["O", 0.1313, 0.2999, 0.9633], ["O", 0.9576, 0.1225, 0.7912], ["N", 0.3229, 0.1766, 0.9623], ["Nb", 0.6675, 0.0183, 0.9404], ["O", 0.7936, 0.7418, 0.6894], ["Nb", 0.2284, 0.0426, 0.7704], ["N", 0.647, 0.1528, 0.652], ["N", 0.6925, 0.8409, 0.9571], ["Nb", 0.9022, 0.0726, 0.8261], ["O", 0.1846, 0.8703, 0.6045], ["O", 0.1818, 0.6814, 0.6477], ["O", 0.8333, 0.664, 0.9655], ["O", 0.4413, 0.744, 0.8117], ["N", 0.504, 0.3809, 0.8738], ["Nb", 0.3618, 0.8433, 0.7929], ["O", 0.4503, 0.9525, 0.7102], ["O", 0.3984, 0.9998, 0.912], ["Nb", 0.6268, 0.7169, 0.6769], ["O", 0.5174, 0.0252, 0.7981], ["Mg", 0.5008, 0.3631, 0.9444], ["O", 0.2222, 0.2111, 0.6402], ["N", 0.0231, 0.503, 0.8754], ["O", 0.8572, 0.8669, 0.9075], ["Nb", 0.3909, 0.4039, 0.6356], ["Nb", 0.5243, 0.868, 0.7298], ["O", 0.8231, 0.6572, 0.6027], ["O", 0.2781, 0.4791, 0.6471], ["Nb", 0.0072, 0.09, 0.749], ["O", 0.4129, 0.7743, 0.759], ["O", 0.538, 0.6241, 0.9067], ["Nb", 0.5092, 0.2258, 0.8527], ["Nb", 0.3295, 0.8405, 0.9404], ["N", 0.5682, 0.298, 0.8181], ["N", 0.6693, 0.3589, 0.9641], ["O", 0.7439, 0.2884, 0.7671], ["O", 0.5295, 0.7289, 0.708], ["O", 0.0054, 0.011, 0.844], ["O", 0.5966, 0.9273, 0.8675], ["Nb", 0.8384, 0.2756, 0.8826], ["O", 0.4373, 0.1945, 0.7634], ["O", 0.9783, 0.2275, 0.912], ["N", 0.6704, 0.3322, 0.6024], ["O", 0.2723, 0.9024, 0.7643], ["Nb", 0.008, 0.1828, 0.6232], ["N", 0.9911, 0.5077, 0.6038], ["Mg", 0.4679, 0.0001, 0.6731], ["O", 0.0633, 0.9329, 0.6592], ["Nb", 0.0196, 0.6786, 0.8887], ["Nb", 0.5573, 0.7869, 0.8424], ["O", 0.5418, 0.5576, 0.6555], ["N", 0.2269, 0.3946, 0.8705], ["O", 0.9819, 0.2586, 0.7449], ["Nb", 0.8217, 0.3065, 0.6649], ["O", 0.6156, 0.6652, 0.8536], ["O", 0.1992, 0.8426, 0.9633], ["O", 0.1531, 0.1065, 0.9048], ["Nb", 0.3349, 0.8387, 0.6229], ["O", 0.8318, 0.1659, 0.9612], ["O", 0.4868, 0.3028, 0.6473], ["N", 0.7051, 0.0191, 0.7409], ["O", 0.8028, 0.2852, 0.7038], ["N", 0.3579, 0.6992, 0.9601], ["N", 0.0393, 0.0342, 0.605], ["N", 0.5031, 0.9978, 0.6049], ["O", 0.1412, 0.346, 0.6024], ["O", 0.8759, 0.3931, 0.919], ["O", 0.3406, 0.0079, 0.6461], ["O", 0.198, 0.1835, 0.7486], ["Nb", 0.5057, 0.6707, 0.9427], ["O", 0.7123, 0.1253, 0.9088], ["Nb", 0.1836, 0.1733, 0.9426], ["O", 0.3551, 0.1534, 0.6027], ["O", 0.7244, 0.9163, 0.8226], ["Nb", 0.6399, 0.563, 0.8843], ["Nb", 0.2945, 0.2845, 0.8836], ["O", 0.2286, 0.8114, 0.8169], ["Nb", 0.571, 0.2096, 0.7865], ["N", 0.834, 0.1276, 0.6069], ["Mg", 0.2082, 0.9615, 0.8391], ["Nb", 0.8683, 0.8305, 0.9428], ["Nb", 0.5299, 0.1897, 0.6249], ["Nb", 0.015, 0.3514, 0.9386], ["O", 0.9765, 0.4831, 0.9642], ["N", 0.5024, 0.5333, 0.9637], ["N", 0.2351, 0.7408, 0.9035], ["Nb", 0.1547, 0.5311, 0.628], ["O", 0.3682, 0.7063, 0.8641], ["O", 0.963, 0.7005, 0.9229], ["N", 0.7252, 0.8922, 0.6607], ["O", 0.1785, 0.4888, 0.9221], ["O", 0.0931, 0.8463, 0.8703], ["O", 0.028, 0.9452, 0.7667], ["Mg", 0.01, 0.9632, 0.8817], ["Nb", 0.8299, 0.5055, 0.6173], ["O", 0.4128, 0.0114, 0.8559], ["O", 0.8273, 0.6129, 0.8753], ["Nb", 0.811, 0.4913, 0.944], ["O", 0.3386, 0.3376, 0.9214], ["N", 0.2968, 0.6709, 0.603], ["Nb", 0.9196, 0.9485, 0.6783], ["N", 0.6892, 0.2782, 0.8689], ["O", 0.963, 0.1176, 0.6598], ["N", 0.6451, 0.834, 0.6031], ["O", 0.4701, 0.8542, 0.6497], ["O", 0.9939, 0.3499, 0.6467], ["Nb", 0.1775, 0.0266, 0.6278], ["O", 0.6757, 0.4949, 0.9197], ["Nb", 0.6578, 0.9605, 0.6263], ["O", 0.514, 0.8529, 0.9185], ["O", 0.4513, 0.4597, 0.6014], ["N", 0.5195, 0.0043, 0.9608], ["Nb", 0.419, 0.8959, 0.8844]]}, "structure_after_r2scan": {"lattice_angstrom": [[9.567, 5.524, 0.0], [-9.567, 5.524, 0.0], [0.0, 0.0, 49.597]], "sites_fractional": [["Ga", 0.0008, 0.5008, 0.5653], ["Ga", 0.1675, 0.8367, 0.5663], ["Ga", 0.0019, 0.0029, 0.5663], ["Ga", 0.1654, 0.3362, 0.5645], ["Ga", 0.3324, 0.6686, 0.5654], ["Ga", 0.3366, 0.1668, 0.5655], ["Ga", 0.4965, 0.4972, 0.5663], ["Ga", 0.6661, 0.8327, 0.567], ["Ga", 0.5025, 0.9999, 0.5658], ["Ga", 0.6673, 0.3328, 0.5636], ["Ga", 0.8324, 0.6688, 0.5655], ["Ga", 0.8313, 0.1637, 0.5659], ["N", 0.1654, 0.6698, 0.5526], ["N", 0.3349, 0.9999, 0.5525], ["N", 0.1708, 0.1706, 0.5529], ["N", 0.3333, 0.502, 0.5529], ["N", 0.5006, 0.8329, 0.5527], ["N", 0.5001, 0.3343, 0.5525], ["N", 0.6633, 0.6645, 0.5537], ["N", 0.834, 0.9977, 0.5528], ["N", 0.6674, 0.1656, 0.5522], ["N", 0.8341, 0.5025, 0.5523], ["N", 0.0005, 0.8352, 0.5535], ["N", 0.9968, 0.3324, 0.5522], ["Ga", 0.1665, 0.6674, 0.5134], ["Ga", 0.3337, 0.9998, 0.5135], ["Ga", 0.1673, 0.1671, 0.5136], ["Ga", 0.3335, 0.5005, 0.5134], ["Ga", 0.5004, 0.8335, 0.5136], ["Ga", 0.4996, 0.3335, 0.5132], ["Ga", 0.666, 0.6666, 0.5139], ["Ga", 0.8334, 0.9995, 0.5137], ["Ga", 0.6669, 0.1659, 0.5131], ["Ga", 0.8339, 0.5007, 0.5132], ["Ga", 0.0004, 0.8338, 0.5138], ["Ga", 0.999, 0.333, 0.5133], ["N", 0.0, 0.5, 0.5004], ["N", 0.1667, 0.8333, 0.5004], ["N", 0.0, 0.0, 0.5004], ["N", 0.1667, 0.3333, 0.5004], ["N", 0.3333, 0.6667, 0.5004], ["N", 0.3333, 0.1667, 0.5004], ["N", 0.5, 0.5, 0.5004], ["N", 0.6667, 0.8333, 0.5004], ["N", 0.5, 0.0, 0.5004], ["N", 0.6667, 0.3333, 0.5004], ["N", 0.8333, 0.6667, 0.5004], ["N", 0.8333, 0.1667, 0.5004], ["Ga", 0.0, 0.5, 0.461], ["Ga", 0.1667, 0.8333, 0.461], ["Ga", 0.0, 0.0, 0.461], ["Ga", 0.1667, 0.3333, 0.461], ["Ga", 0.3333, 0.6667, 0.461], ["Ga", 0.3333, 0.1667, 0.461], ["Ga", 0.5, 0.5, 0.461], ["Ga", 0.6667, 0.8333, 0.461], ["Ga", 0.5, 0.0, 0.461], ["Ga", 0.6667, 0.3333, 0.461], ["Ga", 0.8333, 0.6667, 0.461], ["Ga", 0.8333, 0.1667, 0.461], ["N", 0.1667, 0.6667, 0.4481], ["N", 0.3333, 1.0, 0.4481], ["N", 0.1667, 0.1667, 0.4481], ["N", 0.3333, 0.5, 0.4481], ["N", 0.5, 0.8333, 0.4481], ["N", 0.5, 0.3333, 0.4481], ["N", 0.6667, 0.6667, 0.4481], ["N", 0.8333, 1.0, 0.4481], ["N", 0.6667, 0.1667, 0.4481], ["N", 0.8333, 0.5, 0.4481], ["N", 0.0, 0.8333, 0.4481], ["N", 1.0, 0.3333, 0.4481], ["Ga", 0.1667, 0.6667, 0.4086], ["Ga", 0.3333, 1.0, 0.4086], ["Ga", 0.1667, 0.1667, 0.4086], ["Ga", 0.3333, 0.5, 0.4086], ["Ga", 0.5, 0.8333, 0.4086], ["Ga", 0.5, 0.3333, 0.4086], ["Ga", 0.6667, 0.6667, 0.4086], ["Ga", 0.8333, 1.0, 0.4086], ["Ga", 0.6667, 0.1667, 0.4086], ["Ga", 0.8333, 0.5, 0.4086], ["Ga", 0.0, 0.8333, 0.4086], ["Ga", 1.0, 0.3333, 0.4086], ["N", 0.0, 0.5, 0.3957], ["N", 0.1667, 0.8333, 0.3957], ["N", 0.0, 0.0, 0.3957], ["N", 0.1667, 0.3333, 0.3957], ["N", 0.3333, 0.6667, 0.3957], ["N", 0.3333, 0.1667, 0.3957], ["N", 0.5, 0.5, 0.3957], ["N", 0.6667, 0.8333, 0.3957], ["N", 0.5, 0.0, 0.3957], ["N", 0.6667, 0.3333, 0.3957], ["N", 0.8333, 0.6667, 0.3957], ["N", 0.8333, 0.1667, 0.3957], ["Ga", 0.0, 0.5, 0.3562], ["Ga", 0.1667, 0.8333, 0.3562], ["Ga", 0.0, 0.0, 0.3562], ["Ga", 0.1667, 0.3333, 0.3562], ["Ga", 0.3333, 0.6667, 0.3562], ["Ga", 0.3333, 0.1667, 0.3562], ["Ga", 0.5, 0.5, 0.3562], ["Ga", 0.6667, 0.8333, 0.3562], ["Ga", 0.5, 0.0, 0.3562], ["Ga", 0.6667, 0.3333, 0.3562], ["Ga", 0.8333, 0.6667, 0.3562], ["Ga", 0.8333, 0.1667, 0.3562], ["N", 0.1667, 0.6667, 0.3433], ["N", 0.3333, 1.0, 0.3433], ["N", 0.1667, 0.1667, 0.3433], ["N", 0.3333, 0.5, 0.3433], ["N", 0.5, 0.8333, 0.3433], ["N", 0.5, 0.3333, 0.3433], ["N", 0.6667, 0.6667, 0.3433], ["N", 0.8333, 1.0, 0.3433], ["N", 0.6667, 0.1667, 0.3433], ["N", 0.8333, 0.5, 0.3433], ["N", 0.0, 0.8333, 0.3433], ["N", 1.0, 0.3333, 0.3433], ["H", 0.3333, 1.0, 0.3228], ["H", 0.1667, 0.1667, 0.3228], ["H", 0.3333, 0.5, 0.3228], ["H", 0.5, 0.8333, 0.3228], ["H", 0.6667, 0.6667, 0.3228], ["H", 0.6667, 0.1667, 0.3228], ["H", 0.8333, 0.5, 0.3228], ["H", 0.0, 0.8333, 0.3228], ["H", 1.0, 0.3333, 0.3228], ["Ga", 0.9981, 0.4995, 0.0012], ["Ga", 0.1693, 0.834, 0.0002], ["Ga", 0.0019, 0.999, 0.9989], ["Ga", 0.1647, 0.3305, 0.0015], ["Ga", 0.3341, 0.6675, 0.9981], ["Ga", 0.3341, 0.1665, 0.9999], ["Ga", 0.4995, 0.5018, 0.0004], ["Ga", 0.6689, 0.8335, 0.9984], ["Ga", 0.5026, 0.0007, 0.9992], ["Ga", 0.6639, 0.3322, 0.001], ["Ga", 0.8318, 0.6643, 0.0033], ["Ga", 0.8321, 0.1665, 0.9996], ["N", 0.1674, 0.6659, 0.0125], ["N", 0.3362, 0.0009, 0.0127], ["N", 0.1652, 0.1641, 0.0132], ["N", 0.3296, 0.4996, 0.0126], ["N", 0.5025, 0.8329, 0.0124], ["N", 0.4978, 0.3341, 0.0135], ["N", 0.6668, 0.6692, 0.0137], ["N", 0.8352, 0.0002, 0.0119], ["N", 0.6673, 0.1666, 0.0131], ["N", 0.8328, 0.4988, 0.0144], ["N", 0.0025, 0.8338, 0.0129], ["N", 0.9982, 0.3318, 0.013], ["Ga", 0.1675, 0.6667, 0.052], ["Ga", 0.3344, 0.0006, 0.0521], ["Ga", 0.1664, 0.166, 0.0524], ["Ga", 0.3329, 0.5006, 0.0521], ["Ga", 0.5006, 0.8333, 0.0517], ["Ga", 0.4995, 0.3335, 0.0525], ["Ga", 0.6661, 0.6675, 0.0527], ["Ga", 0.8334, 0.9996, 0.0517], ["Ga", 0.6665, 0.1663, 0.0523], ["Ga", 0.8332, 0.4994, 0.0531], ["Ga", 0.0011, 0.8342, 0.0524], ["Ga", 0.9994, 0.3328, 0.0524], ["N", 0.0, 0.5, 0.0653], ["N", 0.1667, 0.8333, 0.0653], ["N", 0.0, 0.0, 0.0653], ["N", 0.1667, 0.3333, 0.0653], ["N", 0.3333, 0.6667, 0.0653], ["N", 0.3333, 0.1667, 0.0653], ["N", 0.5, 0.5, 0.0653], ["N", 0.6667, 0.8333, 0.0653], ["N", 0.5, 0.0, 0.0653], ["N", 0.6667, 0.3333, 0.0653], ["N", 0.8333, 0.6667, 0.0653], ["N", 0.8333, 0.1667, 0.0653], ["Ga", 0.0, 0.5, 0.1047], ["Ga", 0.1667, 0.8333, 0.1047], ["Ga", 0.0, 0.0, 0.1047], ["Ga", 0.1667, 0.3333, 0.1047], ["Ga", 0.3333, 0.6667, 0.1047], ["Ga", 0.3333, 0.1667, 0.1047], ["Ga", 0.5, 0.5, 0.1047], ["Ga", 0.6667, 0.8333, 0.1047], ["Ga", 0.5, 0.0, 0.1047], ["Ga", 0.6667, 0.3333, 0.1047], ["Ga", 0.8333, 0.6667, 0.1047], ["Ga", 0.8333, 0.1667, 0.1047], ["N", 0.1667, 0.6667, 0.1176], ["N", 0.3333, 1.0, 0.1176], ["N", 0.1667, 0.1667, 0.1176], ["N", 0.3333, 0.5, 0.1176], ["N", 0.5, 0.8333, 0.1176], ["N", 0.5, 0.3333, 0.1176], ["N", 0.6667, 0.6667, 0.1176], ["N", 0.8333, 1.0, 0.1176], ["N", 0.6667, 0.1667, 0.1176], ["N", 0.8333, 0.5, 0.1176], ["N", 0.0, 0.8333, 0.1176], ["N", 1.0, 0.3333, 0.1176], ["Ga", 0.1667, 0.6667, 0.1571], ["Ga", 0.3333, 1.0, 0.1571], ["Ga", 0.1667, 0.1667, 0.1571], ["Ga", 0.3333, 0.5, 0.1571], ["Ga", 0.5, 0.8333, 0.1571], ["Ga", 0.5, 0.3333, 0.1571], ["Ga", 0.6667, 0.6667, 0.1571], ["Ga", 0.8333, 1.0, 0.1571], ["Ga", 0.6667, 0.1667, 0.1571], ["Ga", 0.8333, 0.5, 0.1571], ["Ga", 0.0, 0.8333, 0.1571], ["Ga", 1.0, 0.3333, 0.1571], ["N", 0.0, 0.5, 0.17], ["N", 0.1667, 0.8333, 0.17], ["N", 0.0, 0.0, 0.17], ["N", 0.1667, 0.3333, 0.17], ["N", 0.3333, 0.6667, 0.17], ["N", 0.3333, 0.1667, 0.17], ["N", 0.5, 0.5, 0.17], ["N", 0.6667, 0.8333, 0.17], ["N", 0.5, 0.0, 0.17], ["N", 0.6667, 0.3333, 0.17], ["N", 0.8333, 0.6667, 0.17], ["N", 0.8333, 0.1667, 0.17], ["Ga", 0.0, 0.5, 0.2095], ["Ga", 0.1667, 0.8333, 0.2095], ["Ga", 0.0, 0.0, 0.2095], ["Ga", 0.1667, 0.3333, 0.2095], ["Ga", 0.3333, 0.6667, 0.2095], ["Ga", 0.3333, 0.1667, 0.2095], ["Ga", 0.5, 0.5, 0.2095], ["Ga", 0.6667, 0.8333, 0.2095], ["Ga", 0.5, 0.0, 0.2095], ["Ga", 0.6667, 0.3333, 0.2095], ["Ga", 0.8333, 0.6667, 0.2095], ["Ga", 0.8333, 0.1667, 0.2095], ["N", 0.1667, 0.6667, 0.2224], ["N", 0.3333, 1.0, 0.2224], ["N", 0.1667, 0.1667, 0.2224], ["N", 0.3333, 0.5, 0.2224], ["N", 0.5, 0.8333, 0.2224], ["N", 0.5, 0.3333, 0.2224], ["N", 0.6667, 0.6667, 0.2224], ["N", 0.8333, 1.0, 0.2224], ["N", 0.6667, 0.1667, 0.2224], ["N", 0.8333, 0.5, 0.2224], ["N", 0.0, 0.8333, 0.2224], ["N", 1.0, 0.3333, 0.2224], ["H", 0.3333, 1.0, 0.2429], ["H", 0.1667, 0.1667, 0.2429], ["H", 0.3333, 0.5, 0.2429], ["H", 0.5, 0.8333, 0.2429], ["H", 0.6667, 0.6667, 0.2429], ["H", 0.6667, 0.1667, 0.2429], ["H", 0.8333, 0.5, 0.2429], ["H", 0.0, 0.8333, 0.2429], ["H", 1.0, 0.3333, 0.2429], ["Nb", 0.8103, 0.2242, 0.7397], ["Nb", 0.2036, 0.5417, 0.8832], ["O", 0.1994, 0.0571, 0.8031], ["N", 0.9553, 0.0302, 0.7091], ["O", 0.8802, 0.1853, 0.8519], ["N", 0.007, 0.9895, 0.9591], ["O", 0.2931, 0.1491, 0.8564], ["N", 0.8275, 0.4646, 0.6555], ["O", 0.1296, 0.2972, 0.9635], ["O", 0.9491, 0.1145, 0.7924], ["N", 0.3208, 0.1766, 0.962], ["Nb", 0.6661, 0.0174, 0.9402], ["O", 0.8181, 0.739, 0.6916], ["Nb", 0.1974, 0.0255, 0.7685], ["N", 0.6538, 0.1509, 0.6522], ["N", 0.689, 0.8392, 0.9576], ["Nb", 0.8907, 0.0598, 0.8263], ["O", 0.1899, 0.8729, 0.6043], ["O", 0.1864, 0.6835, 0.6476], ["O", 0.83, 0.6607, 0.9656], ["O", 0.4223, 0.7366, 0.812], ["N", 0.499, 0.3721, 0.8746], ["Nb", 0.349, 0.8444, 0.7946], ["O", 0.4905, 0.961, 0.7105], ["O", 0.3965, 0.9932, 0.9127], ["Nb", 0.632, 0.6873, 0.6843], ["O", 0.5072, 0.0256, 0.7978], ["Mg", 0.4985, 0.3604, 0.9436], ["O", 0.2214, 0.2122, 0.6414], ["N", 0.021, 0.5014, 0.8747], ["O", 0.8481, 0.86, 0.9081], ["Nb", 0.3927, 0.3984, 0.6371], ["Nb", 0.5553, 0.8756, 0.7325], ["O", 0.8276, 0.655, 0.603], ["O", 0.2844, 0.4823, 0.6463], ["Nb", 0.9811, 0.0785, 0.7464], ["O", 0.4355, 0.8042, 0.7603], ["O", 0.5381, 0.6214, 0.9066], ["Nb", 0.5073, 0.2239, 0.8523], ["Nb", 0.3235, 0.8343, 0.9399], ["N", 0.5452, 0.2898, 0.8167], ["N", 0.6674, 0.3549, 0.9637], ["O", 0.7257, 0.2881, 0.7659], ["O", 0.5533, 0.7181, 0.7165], ["O", 0.9958, 0.9971, 0.8444], ["O", 0.5967, 0.9133, 0.8668], ["Nb", 0.8332, 0.2708, 0.882], ["O", 0.408, 0.1689, 0.7624], ["O", 0.976, 0.2173, 0.9136], ["N", 0.6726, 0.3329, 0.602], ["O", 0.2394, 0.8773, 0.7669], ["Nb", 0.0006, 0.1828, 0.6212], ["N", 0.9936, 0.5031, 0.6038], ["Mg", 0.4743, 0.0006, 0.674], ["O", 0.0599, 0.9368, 0.6574], ["Nb", 0.0186, 0.6767, 0.8891], ["Nb", 0.547, 0.7738, 0.8414], ["O", 0.527, 0.5293, 0.6632], ["N", 0.2211, 0.3868, 0.8701], ["O", 0.9886, 0.2725, 0.7464], ["Nb", 0.8288, 0.3051, 0.6652], ["O", 0.6007, 0.648, 0.8526], ["O", 0.1964, 0.8391, 0.9631], ["O", 0.1495, 0.1012, 0.9043], ["Nb", 0.3455, 0.845, 0.6231], ["O", 0.8265, 0.1611, 0.9614], ["O", 0.4911, 0.2963, 0.6473], ["N", 0.7411, 0.0311, 0.7437], ["O", 0.8089, 0.2834, 0.7039], ["N", 0.3561, 0.6942, 0.9597], ["N", 0.0449, 0.037, 0.6038], ["N", 0.5085, 0.0009, 0.6045], ["O", 0.1427, 0.3469, 0.6018], ["O", 0.8736, 0.388, 0.9185], ["O", 0.3453, 0.0071, 0.6464], ["O", 0.1747, 0.1722, 0.7488], ["Nb", 0.5052, 0.6686, 0.9424], ["O", 0.7057, 0.1198, 0.9074], ["Nb", 0.1817, 0.172, 0.9423], ["O", 0.3577, 0.157, 0.6028], ["O", 0.7138, 0.901, 0.8213], ["Nb", 0.6367, 0.5569, 0.8839], ["Nb", 0.289, 0.2752, 0.883], ["O", 0.2341, 0.834, 0.821], ["Nb", 0.5518, 0.2046, 0.7849], ["N", 0.8364, 0.1384, 0.604], ["Mg", 0.1715, 0.9624, 0.8381], ["Nb", 0.863, 0.8266, 0.9434], ["Nb", 0.5394, 0.1884, 0.6253], ["Nb", 0.013, 0.3481, 0.9385], ["O", 0.9734, 0.4794, 0.964], ["N", 0.502, 0.5306, 0.9631], ["N", 0.2295, 0.7368, 0.9038], ["Nb", 0.1624, 0.5353, 0.6279], ["O", 0.3617, 0.7032, 0.8642], ["O", 0.9567, 0.6954, 0.9228], ["N", 0.6931, 0.8481, 0.6653], ["O", 0.1733, 0.4832, 0.9214], ["O", 0.0854, 0.8429, 0.8709], ["O", 0.9957, 0.9274, 0.7614], ["Mg", 0.9992, 0.9568, 0.8828], ["Nb", 0.8327, 0.5017, 0.6175], ["O", 0.4343, 0.0212, 0.8585], ["O", 0.8227, 0.6099, 0.8752], ["Nb", 0.8082, 0.4868, 0.9437], ["O", 0.3344, 0.3331, 0.9206], ["N", 0.3024, 0.6734, 0.603], ["Nb", 0.9084, 0.9308, 0.6769], ["N", 0.6955, 0.2851, 0.8666], ["O", 0.89, 0.063, 0.6512], ["N", 0.6644, 0.8458, 0.6049], ["O", 0.4777, 0.8597, 0.6497], ["O", 0.9994, 0.3385, 0.6476], ["Nb", 0.1813, 0.0303, 0.6267], ["O", 0.6727, 0.4889, 0.9194], ["Nb", 0.6761, 0.9615, 0.6303], ["O", 0.5135, 0.8488, 0.918], ["O", 0.4615, 0.4656, 0.6035], ["N", 0.5186, 0.9989, 0.9608], ["Nb", 0.4241, 0.8926, 0.8849]]}, "definitions": "The barrier for holes is the channel's valence edge less the insulator's, and that for electrons is the insulator's conduction edge less the channel's. By our own rule, the glass's valence edge passes over one filled level for every 20 anions, which in oxides usually puts it 0.2 to 0.7 eV under the highest, and with nitrogen can put it further. Its conduction edge passes over up to as many empty levels that are spread over fewer than ten atoms.", "run_times": ["r²SCAN and HSE06 on the channel's crystal (4 atoms): 11 s on 16 vCPUs (Intel Xeon).", "melt, quench and vibrations of the glass with PET-MAD, 6 runs (104 atoms): 1,866 to 2,511 s each on 4 vCPUs (AMD EPYC).", "r²SCAN relaxation of the glass in the DFT code, 6 runs (104 atoms): 157 to 691 s each on 16 vCPUs (AMD EPYC, Intel Xeon).", "levels of the glass in the DFT code, once with HSE06 and twice with dielectric-dependent PBE0, 6 runs (104 atoms): 271 to 419 s each on 16 vCPUs (AMD EPYC, Intel Xeon).", "melt and quench of the insulator on the channel with PET-MAD, 10 runs (288 atoms): 889 to 1,727 s each on 16 vCPUs (AMD EPYC, Intel Xeon).", "r²SCAN relaxation of the stack in the DFT code, 10 runs (378 atoms): 453 to 1,367 s each on 16 vCPUs (AMD EPYC, Intel Xeon)."]}